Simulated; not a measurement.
{"formula": "Y3InS6", "space_group": "Pnnm", "property": "Bader charges", "method": {"name": "r²SCAN, with Bader's analysis of the density", "program": "our DFT code", "known_error": "In our tests on over 100 crystals, our DFT code's and VASP's mean charges of an element differed by 0.01 e in the median, and by about 0.3 e at most, in perchlorates, where our DFT code's match a calculation with all the electrons."}, "notes": ["Sites are numbered by element in the order of the structure's list, and are given only where an element's atoms differ by 0.05 e or more.", "A Bader charge is not an oxidation state: in a salt it's usually smaller, and in an alloy it also counts how the atoms share the space.", "Our own script averages the atoms' charges, and gives any maximum of the density on a bond between two like atoms of a non-metal or metalloid to those atoms.", "The remaining notes are on the crystal's structure and ground state.", "The gap in r²SCAN is typically 20 to 30% too narrow, by our tests."], "values": {"mean_charges_e": {"Y": 2.03, "In": 1.44, "S": -1.26}, "charges_of_unlike_sites_e": {"S1": -1.17, "S2": -1.34, "S3": -1.32, "S4": -1.3, "S5": -1.22, "S6": -1.18}, "mean_basin_volumes_Å3": {"Y": 14.4, "In": 14.7, "S": 26.0}}, "structure": {"cell": {"a": 13.51, "b": 16.473, "c": 3.847}, "sites": [["Y", "4g", 0.2488, 0.1073, 0], ["Y", "4g", 0.3105, 0.8543, 0], ["Y", "4g", 0.4612, 0.2757, 0], ["In", "2a", 0, 0, 0], ["In", "2c", 0, 0.5, 0], ["S", "4g", 0.1116, 0.8824, 0], ["S", "4g", 0.1126, 0.2539, 0], ["S", "4g", 0.1821, 0.713, 0], ["S", "4g", 0.1919, 0.4796, 0], ["S", "4g", 0.404, 0.5861, 0], ["S", "4g", 0.4805, 0.1047, 0]], "relaxed_in": "r²SCAN", "starting_structure": "a calculated one from the Materials Cloud three-dimensional crystals database, as copied in the data set Massive Atomic Diversity"}, "ground_state": {"method": "r²SCAN", "program": "our DFT code", "energy_above_hull_meV_per_atom": 12, "magnetic_order": "none"}, "run_times": {"this_property": ["Our DFT code, r²SCAN single point with Bader charges (40 atoms, 60 k-points): 26 s on 16 vCPUs (AMD EPYC)."]}}